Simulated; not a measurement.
{"formula": "Nb12PtAu3", "space_group": "Pmmm", "property": "Mössbauer parameters", "of": {"nucleus": "197Au"}, "method": {"name": "r²SCAN", "program": "dft", "known_error": "Those of linear gold(I) were 11 to 38% too small, and those of square-planar gold(III) up to 1.9 mm/s off, most of all where the measured one is near zero."}, "notes": ["Spin–orbit coupling is left out, which can move the gradients at and beside Pt and Au. In our tests it moved some heavy elements' by next to nothing, and Bi's in Bi₂Se₃ by over half.", "The line was fitted to shifts from −1.47 to +2.45 mm/s, so one outside that range may be further off."], "caution": "Some of these results are doubtful; see the notes after them.", "structure": {"cell": {"a": 5.202, "b": 5.205, "c": 10.423}, "sites": [["Nb", "2i", 0.2536, 0, 0], ["Nb", "2j", 0.2503, 0, 0.5], ["Nb", "2r", 0, 0.5, 0.1215], ["Nb", "2r", 0, 0.5, 0.3735], ["Nb", "4v", 0.5, 0.2527, 0.248], ["Pt", "1f", 0.5, 0.5, 0], ["Au", "1h", 0.5, 0.5, 0.5], ["Au", "2q", 0, 0, 0.2492]], "relaxed_in": "r²SCAN", "starting_structure": "a guess, made by putting other elements into another crystal's structure, and relaxing or resizing it with learned potentials"}, "values": {"sites": {"Au1": {"isomer_shift_mm_per_s": null, "quadrupole_splitting_mm_per_s": 0.03}, "Au2": {"isomer_shift_mm_per_s": null, "quadrupole_splitting_mm_per_s": -0.04, "Vzz_1e21_V_per_m2": -0.37, "asymmetry": 0.46, "Vzz_axis": "along b"}}}, "ground_state": {"method": "r²SCAN", "program": "dft", "energy_above_hull_meV_per_atom": 9, "magnetic_order": "none"}, "notes_on_the_results": {"notes": ["The parameters are for atoms at rest. Velocities are for the γ ray of 77.3 keV. The splitting has the sign of eQVzz, for the ground level's tabulated quadrupole moment Q of +547 mb (Stone, IAEA, INDC(NDS)-0833, 2021). A site's number counts its element's sites in the structure's order.", "At Au1 the isomer shift comes out as +5.07 mm/s.", "At Au1, a coarser mesh of k-points changes the quadrupole splitting by 0.01 mm/s.", "So its gradient, in 10²¹ V/m², isn't given as a value: Vzz = +0.29 along c and η = 0.57.", "At Au2 the isomer shift comes out as +5.06 mm/s.", "At Au2, a coarser mesh of k-points changes the quadrupole splitting by 0.01 mm/s.", "By Löwdin's projections in the DFT code, Au1's d orbitals hold 9.41 electrons, and dxy + dx²−y² − (dxz + dyz)/2 − dz² is 0.00, with z along the axis of Vzz; Au2's d orbitals hold 9.41 electrons, and dxy + dx²−y² − (dxz + dyz)/2 − dz² is 0.00, with z along the axis of Vzz. These counts move charge from anions to cations, so they compare only between sites with like neighbours, and to about 0.03 electron. A positive imbalance makes Vzz more positive, but uneven p orbitals, which aren't counted, often outweigh it.", "The isomer shift is against a source in Pt, from the density at the nucleus by a straight line that is fitted to the measured shifts of 12 sites. It misses those by nearly a fifth of their range, so the shift isn't given as a value."]}, "run_times": {"this_property": ["r²SCAN single point with electric field gradients (16 atoms, 648 k-points): 3.7 min on 4 vCPUs (Intel Xeon).", "r²SCAN single point with electric field gradients on a coarser k-mesh as a check (16 atoms, 320 k-points): 40 s on 4 vCPUs (Intel Xeon).", "r²SCAN single point (16 atoms, 320 k-points): 23 s on 16 vCPUs (AMD EPYC).", "Together these used 24 vCPU-minutes."]}}